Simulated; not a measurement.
{"formula": "AgMoAsO6", "space_group": "P-31c", "property": "spin–orbit splittings at the band edges", "method": {"name": "r²SCAN with spin–orbit coupling", "program": "dft", "known_error": "In our tests on 11 semiconductors with no atom heavier than tellurium, r²SCAN's split-off energies were typically 5% under the measured ones (in Carrier and Wei, arXiv:cond-mat/0403409), while its gaps are usually too narrow, and its spin splittings have had only one test against measurement (Sakano et al., arXiv:1205.3005)."}, "notes": ["The bands, and so the gap, were made self-consistent with spin–orbit coupling, with no atom moved.", "The crystal has an inversion, which with time reversal keeps every level twofold, so no band's spins are split.", "The remaining notes are on the crystal's structure and ground state.", "r²SCAN puts Cu's and Ag's filled d levels too high, so such a compound's gap is typically 0.8 to 1.5 eV too narrow, and can close."], "caution": "The crystal's structure or ground state is in some doubt; see the notes after the results.", "values": {"r²SCAN_gap_without_the_coupling_eV": 0.09, "r²SCAN_gap_with_the_coupling_eV": 0.07, "valence_top_at": "M", "conduction_bottom_at": "Γ", "valence_spin_splitting_meV": 0, "valence_spin_splitting_coefficient_α_eV_Å": 0, "conduction_spin_splitting_meV": 0, "conduction_spin_splitting_coefficient_α_eV_Å": 0}, "structure": {"cell": {"a": 5.046, "c": 10.106}, "sites": [["Ag", "2b", 0, 0, 0], ["Mo", "2c", "1/3", "2/3", 0.25], ["As", "2d", "2/3", "1/3", 0.25], ["O", "12i", 0.0126, 0.3906, 0.6471]], "relaxed_in": "r²SCAN", "starting_structure": "a calculated one from the Alexandria database"}, "ground_state": {"method": "r²SCAN", "program": "dft", "energy_above_hull_meV_per_atom": 99, "magnetic_order": "none"}, "notes_on_the_results": {"notes": ["Without the coupling, neither edge is a threefold level that lies clear of the other bands, so no split-off energy is given.", "The remaining notes are on the crystal's structure and ground state.", "Another structure of this formula, one from the Materials Project in space group P2_12_12_1, lies 99 meV per atom below the crystal."]}, "run_times": {"this_property": ["r²SCAN+SOC single point with band energies (18 atoms, 150 k-points, with a search for the band edges over many further k-points): 20 s on 16 vCPUs (Intel Xeon)."]}}